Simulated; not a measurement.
{"series": "Adatoms on Ta(110)", "what_changes": "the adatom", "about": "These values are gathered from the members' own records, and the series may have further members that aren't given here. A pair of members is compared in the methods that have both. The methods disagree on it if two put it in opposite orders, each by more than any stated margin, and it's otherwise too close to tell if one is within that margin. Signs are counted likewise. A percentage is null where the mean size is within the margin. Agreement between methods doesn't show that they're right.", "quantities": [{"quantity": "barrier for hopping, in the easiest direction, in eV", "methods_and_checks": ["Plane-wave PAW in the DFT code. Sites and paths were searched on a learned potential that was corrected to each member's first method, and were converged in every semilocal one, while any hybrid's values are single points. A barrier for hopping is the highest saddle on the lowest route that was found from the adatom's lowest site to a copy of it, less that site's energy. On flat faces, mostly of metals, r²SCAN+rVV10's barriers have a median error of 26% against 87 measurements, which misses our mark of 20%."], "members": [{"member": "B", "r²SCAN+rVV10": 1.075, "PBEsol": 1.065, "RPBE": 1.071}, {"member": "C", "note": "Its own record lists a doubt.", "r²SCAN+rVV10": 1.695, "PBEsol": 1.663, "RPBE": 1.718}, {"member": "N", "r²SCAN+rVV10": 1.552, "PBEsol": 1.519, "RPBE": 1.268}, {"member": "O", "r²SCAN+rVV10": 0.594, "PBEsol": 0.548, "RPBE": 0.449}, {"member": "Na", "r²SCAN+rVV10": 0.025, "PBEsol": 0.034, "RPBE": 0.033}, {"member": "Mg", "r²SCAN+rVV10": 0.091, "PBEsol": 0.116, "RPBE": 0.102}, {"member": "Al", "r²SCAN+rVV10": 0.39, "PBEsol": 0.394, "RPBE": 0.375}, {"member": "Si", "r²SCAN+rVV10": 0.797, "PBEsol": 0.766, "RPBE": 0.751}, {"member": "S", "r²SCAN+rVV10": 0.715, "PBEsol": 0.712, "RPBE": 0.63}, {"member": "Cl", "r²SCAN+rVV10": 0.39, "PBEsol": 0.37, "RPBE": 0.272}, {"member": "Ti", "note": "Its own record lists a doubt.", "r²SCAN+rVV10": 0.188, "PBEsol": 0.294, "RPBE": 0.246}, {"member": "V", "r²SCAN+rVV10": 0.274, "PBEsol": 0.377, "RPBE": 0.328}, {"member": "Cr", "r²SCAN+rVV10": 0.26, "PBEsol": 0.366, "RPBE": 0.289}, {"member": "Mn", "r²SCAN+rVV10": 0.291, "PBEsol": 0.399, "RPBE": 0.333}, {"member": "Fe", "note": "Its own record lists a doubt.", "r²SCAN+rVV10": 0.419, "PBEsol": 0.551, "RPBE": 0.463}, {"member": "Co", "note": "Its own record lists a doubt.", "r²SCAN+rVV10": 0.473, "PBEsol": 0.569, "RPBE": 0.515}, {"member": "Ni", "r²SCAN+rVV10": 0.494, "PBEsol": 0.507, "RPBE": 0.465}, {"member": "Cu", "r²SCAN+rVV10": 0.317, "PBEsol": 0.341, "RPBE": 0.285}, {"member": "Zn", "r²SCAN+rVV10": 0.177, "PBEsol": 0.204, "RPBE": 0.139}, {"member": "Ga", "r²SCAN+rVV10": 0.406, "PBEsol": 0.393, "RPBE": 0.308}, {"member": "Ge", "r²SCAN+rVV10": 0.664, "PBEsol": 0.606, "RPBE": 0.566}, {"member": "Y", "r²SCAN+rVV10": 0.086, "PBEsol": 0.105, "RPBE": 0.113}, {"member": "Zr", "r²SCAN+rVV10": 0.223, "PBEsol": 0.273, "RPBE": 0.286}, {"member": "Nb", "note": "Its own record lists a doubt.", "r²SCAN+rVV10": 0.414, "PBEsol": 0.443, "RPBE": 0.455}, {"member": "Mo", "r²SCAN+rVV10": 0.618, "PBEsol": 0.62, "RPBE": 0.611}, {"member": "Ru", "r²SCAN+rVV10": 0.676, "PBEsol": 0.67, "RPBE": 0.649}, {"member": "Rh", "r²SCAN+rVV10": 0.626, "PBEsol": 0.628, "RPBE": 0.592}, {"member": "Pd", "r²SCAN+rVV10": 0.521, "PBEsol": 0.533, "RPBE": 0.479}, {"member": "Ag", "r²SCAN+rVV10": 0.283, "PBEsol": 0.297, "RPBE": 0.235}, {"member": "In", "r²SCAN+rVV10": 0.14, "PBEsol": 0.137, "RPBE": 0.054}, {"member": "Sn", "r²SCAN+rVV10": 0.272, "PBEsol": 0.261, "RPBE": 0.21}, {"member": "Sb", "r²SCAN+rVV10": 0.466, "PBEsol": 0.467, "RPBE": 0.435}, {"member": "Hf", "r²SCAN+rVV10": 0.366, "PBEsol": 0.369, "RPBE": 0.368}, {"member": "W", "r²SCAN+rVV10": 0.787, "PBEsol": 0.786, "RPBE": 0.766}, {"member": "Re", "r²SCAN+rVV10": 0.888, "PBEsol": 0.882, "RPBE": 0.858}, {"member": "Os", "r²SCAN+rVV10": 0.857, "PBEsol": 0.849, "RPBE": 0.823}, {"member": "Ir", "r²SCAN+rVV10": 0.792, "PBEsol": 0.785, "RPBE": 0.748}, {"member": "Pt", "r²SCAN+rVV10": 0.666, "PBEsol": 0.671, "RPBE": 0.61}, {"member": "Au", "r²SCAN+rVV10": 0.414, "PBEsol": 0.418, "RPBE": 0.341}, {"member": "Pb", "r²SCAN+rVV10": 0.126, "PBEsol": 0.151, "RPBE": 0.109}, {"member": "Bi", "r²SCAN+rVV10": 0.369, "PBEsol": 0.376, "RPBE": 0.342}], "agreement": {"margin": 0.02, "all methods": {"on_each_member's_sign": {"agree": 41, "disagree": 0}, "on_each_pair's_order": {"agree": 727, "disagree": 29, "too_close_to_tell": 64}}, "PBEsol against r²SCAN+rVV10": {"on_each_member's_sign": {"agree": 41, "disagree": 0}, "on_each_pair's_order": {"agree": 754, "disagree": 15, "too_close_to_tell": 51}, "mean_difference": 0.0156, "mean_absolute_difference_as_percent_of_the_mean_size": 5.8, "mean_absolute_difference_in_changes_between_members_as_percent_of_their_mean_size": 12.2}, "RPBE against r²SCAN+rVV10": {"on_each_member's_sign": {"agree": 41, "disagree": 0}, "on_each_pair's_order": {"agree": 736, "disagree": 24, "too_close_to_tell": 60}, "mean_difference": -0.029, "mean_absolute_difference_as_percent_of_the_mean_size": 9.9, "mean_absolute_difference_in_changes_between_members_as_percent_of_their_mean_size": 18.0}}}, {"quantity": "adsorption energy, in eV", "methods_and_checks": ["Plane-wave PAW in the DFT code. Sites and paths were searched on a learned potential that was corrected to each member's first method, and were converged in every semilocal one, while any hybrid's values are single points. An adsorption energy is from the clean slab and the free atom, and is negative where the atom binds. Against 26 measured adsorption energies of metal atoms, nearly all on metals, r²SCAN+rVV10's median error is 26% (0.53 eV; always guessing the measured median gives 15%), and it binds too strongly in 21. That misses our mark of 10%."], "members": [{"member": "B", "r²SCAN+rVV10": -6.666, "PBEsol": -6.852, "RPBE": -6.166}, {"member": "C", "note": "Its own record lists a doubt.", "r²SCAN+rVV10": -9.145, "PBEsol": -9.506, "RPBE": -8.607}, {"member": "N", "r²SCAN+rVV10": -8.328, "PBEsol": -8.721, "RPBE": -7.791}, {"member": "O", "r²SCAN+rVV10": -8.291, "PBEsol": -8.52, "RPBE": -7.621}, {"member": "Na", "r²SCAN+rVV10": -2.429, "PBEsol": -2.282, "RPBE": -2.014}, {"member": "Mg", "r²SCAN+rVV10": -2.382, "PBEsol": -2.177, "RPBE": -1.735}, {"member": "Al", "r²SCAN+rVV10": -4.035, "PBEsol": -3.963, "RPBE": -3.356}, {"member": "Si", "r²SCAN+rVV10": -5.776, "PBEsol": -5.771, "RPBE": -5.072}, {"member": "S", "r²SCAN+rVV10": -7.029, "PBEsol": -7.079, "RPBE": -6.224}, {"member": "Cl", "r²SCAN+rVV10": -5.113, "PBEsol": -5.056, "RPBE": -4.305}, {"member": "Ti", "note": "Its own record lists a doubt.", "r²SCAN+rVV10": -4.652, "PBEsol": -5.383, "RPBE": -4.456}, {"member": "V", "r²SCAN+rVV10": -4.447, "PBEsol": -4.989, "RPBE": -4.175}, {"member": "Cr", "r²SCAN+rVV10": -3.295, "PBEsol": -3.57, "RPBE": -2.896}, {"member": "Mn", "r²SCAN+rVV10": -3.48, "PBEsol": -3.849, "RPBE": -3.034}, {"member": "Fe", "note": "Its own record lists a doubt.", "r²SCAN+rVV10": -4.385, "PBEsol": -5.123, "RPBE": -4.001}, {"member": "Co", "note": "Its own record lists a doubt.", "r²SCAN+rVV10": -4.68, "PBEsol": -5.614, "RPBE": -4.39}, {"member": "Ni", "r²SCAN+rVV10": -4.977, "PBEsol": -5.596, "RPBE": -4.561}, {"member": "Cu", "r²SCAN+rVV10": -4.114, "PBEsol": -4.018, "RPBE": -3.279}, {"member": "Zn", "r²SCAN+rVV10": -2.013, "PBEsol": -1.841, "RPBE": -1.206}, {"member": "Ga", "r²SCAN+rVV10": -3.696, "PBEsol": -3.625, "RPBE": -2.871}, {"member": "Ge", "r²SCAN+rVV10": -5.197, "PBEsol": -5.152, "RPBE": -4.344}, {"member": "Y", "r²SCAN+rVV10": -5.081, "PBEsol": -5.199, "RPBE": -4.362}, {"member": "Zr", "r²SCAN+rVV10": -5.696, "PBEsol": -6.405, "RPBE": -5.358}, {"member": "Nb", "note": "Its own record lists a doubt.", "r²SCAN+rVV10": -5.845, "PBEsol": -6.549, "RPBE": -5.47}, {"member": "Mo", "r²SCAN+rVV10": -4.874, "PBEsol": -5.882, "RPBE": -4.724}, {"member": "Ru", "r²SCAN+rVV10": -6.925, "PBEsol": -7.766, "RPBE": -6.422}, {"member": "Rh", "r²SCAN+rVV10": -6.775, "PBEsol": -7.444, "RPBE": -6.173}, {"member": "Pd", "r²SCAN+rVV10": -5.482, "PBEsol": -5.4, "RPBE": -4.389}, {"member": "Ag", "r²SCAN+rVV10": -3.476, "PBEsol": -3.372, "RPBE": -2.607}, {"member": "In", "r²SCAN+rVV10": -3.226, "PBEsol": -3.138, "RPBE": -2.441}, {"member": "Sn", "r²SCAN+rVV10": -4.401, "PBEsol": -4.409, "RPBE": -3.636}, {"member": "Sb", "r²SCAN+rVV10": -4.797, "PBEsol": -4.89, "RPBE": -4.058}, {"member": "Hf", "r²SCAN+rVV10": -6.086, "PBEsol": -6.441, "RPBE": -5.363}, {"member": "W", "r²SCAN+rVV10": -6.522, "PBEsol": -7.301, "RPBE": -6.113}, {"member": "Re", "r²SCAN+rVV10": -7.033, "PBEsol": -7.67, "RPBE": -6.339}, {"member": "Os", "r²SCAN+rVV10": -8.317, "PBEsol": -8.975, "RPBE": -7.596}, {"member": "Ir", "r²SCAN+rVV10": -8.45, "PBEsol": -8.989, "RPBE": -7.631}, {"member": "Pt", "r²SCAN+rVV10": -7.601, "PBEsol": -7.696, "RPBE": -6.546}, {"member": "Au", "r²SCAN+rVV10": -4.784, "PBEsol": -4.611, "RPBE": -3.698}, {"member": "Pb", "r²SCAN+rVV10": -4.023, "PBEsol": -4.103, "RPBE": -3.366}, {"member": "Bi", "r²SCAN+rVV10": -4.31, "PBEsol": -4.495, "RPBE": -3.671}], "agreement": {"margin": 0.02, "all methods": {"on_each_member's_sign": {"agree": 41, "disagree": 0}, "on_each_pair's_order": {"agree": 762, "disagree": 48, "too_close_to_tell": 10}}, "PBEsol against r²SCAN+rVV10": {"on_each_member's_sign": {"agree": 41, "disagree": 0}, "on_each_pair's_order": {"agree": 770, "disagree": 41, "too_close_to_tell": 9}, "mean_difference": -0.283, "mean_absolute_difference_as_percent_of_the_mean_size": 6.5, "mean_absolute_difference_in_changes_between_members_as_percent_of_their_mean_size": 20.3}, "RPBE against r²SCAN+rVV10": {"on_each_member's_sign": {"agree": 41, "disagree": 0}, "on_each_pair's_order": {"agree": 772, "disagree": 37, "too_close_to_tell": 11}, "mean_difference": 0.628, "mean_absolute_difference_as_percent_of_the_mean_size": 11.8, "mean_absolute_difference_in_changes_between_members_as_percent_of_their_mean_size": 13.0}}}]}